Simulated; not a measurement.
{"formula": "SrSeO4", "space_group": "P2_1/c", "property": "relaxed structure and ground state", "method": {"name": "optB88-vdW", "program": "VASP 6.6.1", "in_general": "The crystal is relaxed with density functional theory in VASP, a plane-wave PAW code, using optB88-vdW, a nonlocal van der Waals functional, with spin. DFT starts from a learned potential's guess (PET-MAD or PET-OMat) where that lies near the starting structure, and from the starting structure too where the guess goes far. A few collinear magnetic orders are tried wherever a moment survives, and the relaxation keeps the starting symmetry unless such an order lowers it. All this is at 0 K, for perfectly ordered crystals, without zero-point energy, spin–orbit coupling or a Hubbard U. VASP gives the energies, forces and stresses, and our own optimiser moves the atoms and the cell, with the stress corrected for the finite cutoff."}, "structure": {"cell": {"a": 6.902, "b": 7.381, "c": 8.701, "beta": 127.13}, "sites": [["Sr", "4e", 0.1765, 0.1568, 0.2784], ["Se", "4e", 0.3105, 0.6649, 0.1947], ["O", "4e", 0.1143, 0.6605, 0.614], ["O", "4e", 0.192, 0.5036, 0.2502], ["O", "4e", 0.3299, 0.6103, 0.0176], ["O", "4e", 0.4039, 0.2155, 0.1217]], "relaxed_in": "optB88-vdW", "starting_structure": "a measured one from the Crystallography Open Database", "before_relaxation": {"space_group": "P2_1/c", "cell": {"a": 6.874, "b": 7.34, "c": 8.656, "beta": 127.08}, "sites": [["Sr", "4e", 0.1779, 0.1577, 0.2792], ["Se", "4e", 0.3078, 0.6651, 0.1936], ["O", "4e", 0.1158, 0.6625, 0.6154], ["O", "4e", 0.1932, 0.5052, 0.2484], ["O", "4e", 0.3257, 0.6094, 0.0192], ["O", "4e", 0.412, 0.2167, 0.1248]]}}, "values": {"volume_Å3_per_atom": 14.72, "density_g_per_cm3": 4.33, "formation_energy_eV_per_atom": -1.851, "band_gap_eV": 3.55, "least_direct_gap_eV": 3.57, "magnetic_order": "none"}, "measured": ["Measured at an unlisted temperature: a = 6.874 Å, b = 7.340 Å, c = 8.656 Å and β = 127.08° (Effenberger and Pertlik, Zeitschrift für Kristallographie, 1986; COD 9014342). The relaxed volume is 1.4% larger. In the measured cell, the relaxed fractional coordinates put every atom within 0.05 Å of its measured place."], "notes_on_the_results": {"notes": ["Relaxed SrSeO₄: space group P2_1/c, 24 atoms in the primitive cell, 14.72 Å³ per atom, 4.33 g/cm³", "Neighbours: Sr has 9 O at 2.57 to 3.00 Å [1 more O at 3.31 Å]. Se has 4 O (3 at 1.67 and 1 at 1.68 Å) [SeO₄ tetrahedron, angles 103 to 115°]. O1 has 1 Se at 1.68 Å and 3 Sr (1 at 2.64, 1 at 2.72 and 1 at 3.00 Å). O2 has 1 Se at 1.67 Å and 2 Sr at 2.58 and 2.65 Å. O3 has 1 Se at 1.67 Å and 2 Sr at 2.58 and 2.75 Å. O4 has 1 Se at 1.67 Å and 2 Sr at 2.57 and 2.66 Å.", "Formation energy: −1.851 eV per atom, from fcc Sr (space group Fm-3m), trigonal Se (space group P3_121) and O₂ molecules.", "Magnetism: no moments survive from a start with parallel spins.", "Band gap (optB88-vdW): 3.55 eV, indirect, from the zone-boundary point k = (0.5, 0, 0) to Γ. The least direct gap is 3.57 eV, at Γ. Here k is in the reciprocal axes of the conventional cell."]}, "run_times": {"this_calculation": ["The learned potential PET-MAD, first guess at the structure, which DFT may not use (24 atoms): 9 s on 4 vCPUs (Intel Xeon).", "VASP, optB88-vdW single point, 2 runs (24 atoms): 2.0 min (16 k-points, spin-polarised, light settings) and 2.9 min (60 k-points) on 32 vCPUs.", "The learned potential PET-OMat, finite-difference Hessian to precondition DFT's relaxation (24 atoms): 18 s on 4 vCPUs (AMD EPYC).", "VASP, optB88-vdW relaxation (24 atoms, 16 k-points, 4 steps): 3.9 min on 32 vCPUs (AMD EPYC).", "VASP, optB88-vdW single point with band energies (24 atoms, 30 k-points, bands at 109 k-points): 5.3 min on 32 vCPUs (AMD EPYC).", "Together these used 7.5 vCPU-hours."]}}